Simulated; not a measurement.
{"formula": "WIr3", "space_group": "P6_3/mmc", "property": "vacancy", "of": {"defect": "Ir vacancy", "charge": 0}, "method": {"name": "r²SCAN supercell, relaxed in a fixed cell", "program": "dft", "known_error": "In 25 pure metals the vacancy's energy was 0.3 eV from the measured one on average and up to 1.1 eV off; no alloy or metallic compound was checked, and of magnetic compounds only two oxides, whose O vacancies were 0.3 and 0.9 eV too high."}, "notes": ["It is in a supercell of 48 atoms that repeats every 9.5 Å.", "In the compound the chemical potential of Ir is at most its element's, and wherever it is lower, the vacancy costs less by as much.", "The values leave out spin–orbit coupling."], "values": {"formation_energy_with_its_atom_put_in_its_element_eV": 2.42, "the_same_with_no_atom_moved_eV": 2.73, "element_as": "fcc Ir (space group Fm-3m)", "change_of_net_moment_muB": 0.0}, "structure": {"cell": {"a": 5.507, "c": 4.399}, "sites": [["W", "2c", "1/3", "2/3", 0.25], ["Ir", "6h", 0.8336, 0.6672, 0.25]], "relaxed_in": "r²SCAN", "starting_structure": "a measured one from the Crystallography Open Database"}, "ground_state": {"method": "r²SCAN", "program": "dft", "energy_above_hull_meV_per_atom": 0, "magnetic_order": "none"}, "notes_on_the_results": {"notes": ["Relaxing moves the nearest atoms: 8 Ir by 0.02 Å inwards on average; 4 W by 0.08 Å inwards on average.", "A learned potential (PET-OMat) gave DFT its first guess, and found no other low minimum by pushing the atoms around this vacancy."]}, "run_times": {"this_property": ["The learned potential PET-OMat, relaxations of a supercell with a vacancy (47 atoms, 1 defect position): 25 s on 16 vCPUs (AMD EPYC).", "r²SCAN relaxation in a fixed cell, 2 runs (25 k-points, 4 steps): 3.9 min (47 atoms) and 4.1 min (48 atoms) on 16 vCPUs (Intel Xeon).", "r²SCAN single point, 4 runs (47 atoms): from 55 s (25 k-points) to 13 min (6×6×6 k-mesh) on 16 vCPUs, summing to 22 min.", "r²SCAN single point, 2 runs (8 atoms): 7 s (150 k-points) and 19 s (1,296 k-points) on 4 vCPUs.", "Together these used 8.1 vCPU-hours.", "Its runs, timed or not, include those on the perfect crystal, but not any shared ones behind its element's energy."]}}